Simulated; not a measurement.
{"formula": "Sr3Y2UN6", "space_group": "C2/m", "property": "band gap", "method": {"name": "HSE06, without phonons or spin–orbit coupling, but for the values that name the coupling", "program": "dft", "known_error": "In our three tests on gaps that end in an empty f level, HSE06 without spin–orbit coupling lay 0 to 1.1 eV above the measured optical gap."}, "notes": ["HSE06's band edges were sought on its k-mesh, at points where the ground state's bands lie at or near their edges, and where its own levels pointed to a narrower gap. So a place that symmetry doesn't fix is usually taken from those bands, and is only rough.", "The change that spin–orbit coupling makes to the gap is from HSE06 made self-consistent with it.", "Coordinates of k are in the reciprocal axes of the conventional cell.", "The remaining notes are on the crystal's structure and ground state.", "In our tests against measurement, r²SCAN bound U₂N₃ too strongly, by 0.12 to 0.15 eV per atom, though it had UN's formation energy right."], "structure": {"cell": {"a": 6.121, "b": 10.597, "c": 6.323, "beta": 108.84}, "sites": [["Sr", "2a", 0, 0, 0], ["Sr", "4g", 0, 0.3318, 0], ["Y", "4h", 0, 0.1665, 0.5], ["U", "2d", 0, 0.5, 0.5], ["N", "4i", 0.2612, 0, 0.7046], ["N", "8j", 0.2224, 0.346, 0.7055]], "relaxed_in": "r²SCAN", "starting_structure": "a calculated one from the Alexandria database"}, "values": {"band_gap_eV": 2.36, "gap_type": "indirect", "valence_top_at": "near k = (0.17, 1, 0.39)", "conduction_bottom_at": "zone-boundary point k = (0, 1, 0)", "least_direct_gap_eV": 2.42, "least_direct_gap_at": "zone-boundary point k = (0.5, 0.5, −0.5)", "band_gap_with_spin_orbit_eV": 2.27, "gap_type_with_spin_orbit": "direct, or nearly so", "least_direct_gap_with_spin_orbit_eV": 2.27}, "ground_state": {"method": "r²SCAN", "program": "dft", "energy_above_hull_meV_per_atom": 0, "band_gap_eV": 1.65, "band_gap_with_spin_orbit_eV": 1.42, "magnetic_order": "none"}, "run_times": {"this_property": ["HSE06 single point with band energies, 2 runs (12 atoms): 46 s (3×3×3 k-mesh, bands at 4 k-points) and 2.1 min (60 k-points, bands at 11 k-points) on 16 vCPUs.", "HSE06+SOC single point with band energies (12 atoms, 3×3×3 k-mesh, bands at 4 k-points): 3.2 min on 16 vCPUs (AMD EPYC).", "Together these used 98 vCPU-minutes."]}}